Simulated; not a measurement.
{"formula": "Sc7Cl12", "space_group": "R3", "property": "surface energy and band edges", "of": {"face": "(4 -1 -3 2)", "terminations": ["Sc, with Sc5Cl12 at 0.25 Å beneath it as cut", "Sc, with Sc5Cl12 at 0.27 Å beneath it as cut"]}, "method": {"name": "r²SCAN on a slab", "program": "dft"}, "notes": ["The cut breaks 7.0 Sc–Cl (2.52 to 2.77 Å) and 4.7 Sc–Sc (3.22 to 3.31 Å) bonds per nm², for the two new faces together.", "The slab's two sides differ, so its energy and stress are their means, and any pair of numbers is in the order of the terminations.", "The slab is bare and stoichiometric. A learned potential (PET-OMat) chose its cut and starting positions, from which r²SCAN relaxed it, with its middle held.", "The remaining notes are on the crystal's structure and ground state.", "r²SCAN can choose the wrong magnetic order, or give one to a crystal that really has none."], "caution": "Some of these results are doubtful; see the notes after them.", "values": {"mean_surface_energy_J_per_m2": null, "ionisation_energy_eV": null, "electron_affinity_eV": null}, "structure": {"cell": {"a": 13.04, "c": 8.891}, "sites": [["Sc", "3a", 0, 0, 0], ["Sc", "9b", 0.0429, 0.8837, 0.3288], ["Sc", "9b", 0.1636, 0.0444, 0.6254], ["Cl", "9b", 0.0234, 0.439, 0.139], ["Cl", "9b", 0.0482, 0.875, 0.8163], ["Cl", "9b", 0.1032, 0.7466, 0.1521], ["Cl", "9b", 0.1861, 0.0519, 0.1449]], "relaxed_in": "r²SCAN", "starting_structure": "a calculated one from the Materials Project", "slab": {"atoms": 228, "thickness_A": 15.4, "surface_cell": {"a": 16.18, "b": 22.05, "gamma": 107.2}}}, "ground_state": {"method": "r²SCAN", "program": "dft", "energy_above_hull_meV_per_atom": 22, "magnetic_order": "antiferromagnetic"}, "notes_on_the_results": {"notes": ["The slab, or the cell that it's set against, may not have kept the crystal's state of spins and orbitals, since the slab has under a quarter of that cell's gap. So its figures are unreliable, and none is given as a value.", "The remaining notes are on the crystal's structure and ground state.", "The crystal's relaxation began in space group R-3 with 19 atoms in the primitive cell, and didn't keep that symmetry.", "Without a U, the gap in r²SCAN of a compound with moments on an open d shell can be several times too narrow."], "on_the_method": {"known_error": "None applies, since it gives no value."}}, "run_times": {"this_property": ["The learned potential PET-OMat, first guess at the structure, which DFT may not use (38 atoms): 10 s on 4 vCPUs (Intel Xeon).", "The learned potential PET-OMat, screening and relaxations of candidate slabs, 6 runs: from 10 s (at most 96 atoms) to 6.0 min (at most 200 atoms, 9 faces) on 16 vCPUs, summing to 14 min.", "r²SCAN single point, 10 runs (spin-polarised): from 40 s (76 atoms, 6 k-points, cell with vacuum) to 19 min (38 atoms, 312 k-points) on 16 vCPUs, summing to 43 min.", "r²SCAN single point, 7 runs (spin-polarised, cell with vacuum): from 10 min (190 atoms, 6 k-points) to 39 min (228 atoms, 12 k-points) on 32 vCPUs (Intel Xeon), summing to 2.6 h.", "r²SCAN relaxation in a fixed cell, 4 runs (spin-polarised, cell with vacuum): from 2.2 min (114 atoms, 4 k-points, 5 steps) to 12 min (152 atoms, 2 k-points, 8 steps) on 16 vCPUs, summing to 23 min.", "r²SCAN relaxation in a fixed cell, 3 runs (spin-polarised, cell with vacuum): from 13 min (190 atoms, 4 k-points, 5 steps) to 43 min (152 atoms, 6 k-points, 10 steps) on 32 vCPUs (Intel Xeon), summing to 87 min.", "r²SCAN single point with band energies, 2 runs (spin-polarised): 21 s (38 atoms, 3×3×3 k-mesh, bands at 1 k-point) and 13 min (114 atoms, 6 k-points, bands at 14 k-points, cell with vacuum) on 16 vCPUs (Intel Xeon).", "r²SCAN single point with band energies, 2 runs (spin-polarised, cell with vacuum): 20 min (190 atoms, 6 k-points, bands at 14 k-points) and 54 min (228 atoms, 12 k-points, bands at 10 k-points) on 32 vCPUs (Intel Xeon).", "HSE06 single point (38 atoms, 2×2×2 k-mesh, spin-polarised): 27 s on 32 vCPUs (AMD EPYC).", "HSE06 single point, 2 runs (spin-polarised, cell with vacuum): 17 min (114 atoms, 2 k-points) and 19 min (76 atoms, 4 k-points) on 16 vCPUs (Intel Xeon).", "Together these used 203 vCPU-hours.", "These runs were for 4 cuts of its faces together."]}}